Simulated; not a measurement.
{"formula": "MgZrRhPd", "space_group": "F-43m", "property": "optical response and colour of a metal", "method": {"name": "r²SCAN", "program": "dft", "known_error": "In our tests on 21 metals, its reflectance near 633 nm missed the measured one by 4 percentage points in the median, but by 19 to 28 in copper, TiN and AuAl₂, and in an earlier test by 38 in VN."}, "notes": ["The spectrum is that of independent particles, without local fields or spin–orbit coupling. The free electrons' damping isn't calculated, but taken as 0.1 eV. The transitions between bands are smeared by 0.1 eV, and their lifetimes, which would smooth peaks and dips, are left out.", "A reflectance is a flat surface's at normal incidence, and the colour is that of its mirror reflection in daylight. They and ε are means over polarisations. The film is free-standing and has that mean ε, and the sunlight is AM1.5G. The sphere is far smaller than the wavelength, and a value for a range is a mean over photon energy. The dip is the lowest clear local minimum from 390 to 750 nm, and its place is only rough.", "The lowest plasmon is taken as the first energy at which ε₁ rises through zero with an ε₂ under 2, or under 5 if that zero is sharp. The strongest peak of energy loss can lie far higher. Over 8 eV ε₁ often grazes zero, so the plasmon can be many eV wide, and another zero could have counted. Its energy hasn't been tested against measurement."], "values": {"unscreened_plasma_energy_of_free_electrons_eV": 5.27, "lowest_plasmon_eV": 12.89, "interband_onset_eV": null, "reflectance_percent": {"450 nm": 45, "550 nm": 41, "633 nm": 40, "650 nm": 40}, "permittivity_at_633_nm": {"ε1": 1.6, "ε2": 10}, "dip_in_reflectance": {"wavelength_nm": 630, "reflectance_percent": 40}, "interband_ε2": {"0.5 eV": 113, "0.75 eV": 51, "1 eV": 14, "1.25 eV": 9.3, "1.5 eV": 12, "2 eV": 10, "3 eV": 13, "5 eV": 10}, "colour_CIELAB": {"L*": 70, "a*": 1, "b*": -3, "C*": 3}, "sunlight_absorbed_by_an_opaque_piece_percent": 41, "daylight_through_a_10_nm_film_percent": 36, "absorption_of_a_small_sphere_in_water_um2_per_um3": {"400 to 700 nm": 17, "700 to 1350 nm": 8.6}, "mean_interband_ε2_from_800_to_2500_nm": 33}, "structure": {"cell": {"a": 6.445}, "sites": [["Mg", "4a", 0, 0, 0], ["Zr", "4b", 0.5, 0.5, 0.5], ["Rh", "4c", 0.25, 0.25, 0.25], ["Pd", "4d", 0.75, 0.75, 0.75]], "relaxed_in": "r²SCAN", "starting_structure": "a calculated one from the Alexandria database"}, "ground_state": {"method": "r²SCAN", "program": "dft", "energy_above_hull_meV_per_atom": 51, "magnetic_order": "none"}, "notes_on_the_results": {"notes": ["The mean ε₁ first rises through zero at 1.87 eV, but with an ε₂ of 9.5 that is too damped to count as a plasmon. The lowest zero that is sharp, or has little loss, is the plasmon at 12.89 eV.", "Up to 8 eV, the mean ε₂ of the transitions between bands has local peaks of 115 at 0.5 eV, 15 at 3.4 eV and 13 at 4.6 eV. It is already over 1 at 0.3 eV, the lowest energy that is looked at, so no onset is given. A clear window, in which it stays under 1 just above the plasmon, is looked for only where the plasmon lies under 5 eV.", "Between 0.5 and 5 eV, a small sphere of it in water absorbs with its most prominent peak at 3.80 eV, where its cross-section for each volume is 39 μm² per μm³ and ε is −0.92 + 9.6i. By 5 eV that cross-section has risen further, to 51. The sphere's plasmon needs ε₁ near −3.5 and a small ε₂."]}, "run_times": {"this_property": ["r²SCAN single point with independent-particle optics (4 atoms, 1,024 k-points, 66 bands, k·p interpolation between the k-points): 33 s on 4 vCPUs (AMD EPYC)."]}}